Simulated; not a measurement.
{"formula": "Ba2Pt4In3Ge", "space_group": "P-4m2", "property": "relaxed structure and formation energy", "method": {"name": "r²SCAN", "program": "our DFT code", "known_error": "On alloys and other crystals with few anions or none in our tests, it missed measured formation enthalpies by 0.05 eV per atom and volumes by 1.5% on average. Its competing phases and elements may have used any of our builds. Put on one zero, their energies agreed within 0.13 meV per atom in nine of ten, but about one magnetic run in fifty ended in another state."}, "notes": ["A learned potential took the relaxation's first steps, and DFT finished it. No distortion of lower symmetry was looked for, except any that an order of spins or orbitals brings, so the crystal may be unstable against one.", "The values with spin–orbit coupling rest on a further run, with no atom moved. All the others leave it out. In our tests on six compounds, our DFT code and VASP differed by 0.01 eV per atom on average in the coupling's effect on the formation energy.", "The hull is built from a list of measured and predicted phases of these elements, in the same method. Most of those were relaxed by a learned potential and then loosely by DFT, which in a few left the potential's cell as it was.", "In our tests the cohesive energies of 22 transition metals missed by 0.4 eV per atom on average, and a compound carries its elements' errors in proportion.", "The states at the Fermi level are averaged over about 0.1 eV.", "A label such as Pt1 counts that element's sites, in the structure's order.", "The formation energy is relative to bcc Ba, fcc Pt, tetragonal In and diamond Ge.", "Our list of phases has no other structure of this formula, so none was compared."], "structure": {"cell": {"a": 4.785, "c": 10.347}, "sites": [["Ba", "2g", 0, 0.5, 0.2443], ["Pt", "1a", 0, 0, 0], ["Pt", "1b", 0.5, 0.5, 0], ["Pt", "2g", 0, 0.5, 0.6122], ["In", "1c", 0.5, 0.5, 0.5], ["In", "2g", 0, 0.5, 0.8756], ["Ge", "1d", 0, 0, 0.5]], "relaxed_in": "r²SCAN", "before_relaxation": {"source": "a calculated one from the Alexandria database", "space_group": "P-4m2", "cell": {"a": 4.817, "c": 10.474}, "sites": [["Ba", "2g", 0, 0.5, 0.2444], ["Pt", "1a", 0, 0, 0], ["Pt", "1b", 0.5, 0.5, 0], ["Pt", "2g", 0, 0.5, 0.6129], ["In", "1c", 0.5, 0.5, 0.5], ["In", "2g", 0, 0.5, 0.8754], ["Ge", "1d", 0, 0, 0.5]]}}, "values": {"formation_energy_eV_per_atom": -0.768, "energy_above_hull_meV_per_atom": 61, "cohesive_energy_eV_per_atom": 4.56, "band_gap_eV": 0.0, "states_at_fermi_level_per_eV_per_atom": 0.48, "unenhanced_sommerfeld_coefficient_mJ_per_K2_per_mol_of_atoms": 1.14, "density_g_per_cm3": 10.32, "volume_Å3_per_atom": 23.69, "magnetic_order": "none", "formation_energy_with_spin_orbit_eV_per_atom": -0.734, "band_gap_with_spin_orbit_eV": 0.0, "states_at_fermi_level_with_spin_orbit_per_eV_per_atom": 0.5, "dimensions_of_bonding": 3, "is_polar": false, "nearest_neighbours_Å": {"Pt–Ge": 2.66, "Pt–In": 2.66, "Ba–Pt": 3.48}, "neighbours": {"Ba": "9 Pt (4 at 3.48, 4 at 3.69 and 1 at 3.81 Å), 7 In (2 at 3.57, 4 at 3.60 and 1 at 3.82 Å) and 2 Ge at 3.57 Å", "Pt1 and Pt2": "4 In at 2.72 Å, 4 Pt at 3.38 Å and 4 Ba at 3.48 Å", "Pt3": "3 In (2 at 2.66 and 1 at 2.72 Å), 2 Ge at 2.66 Å and 5 Ba (4 at 3.69 and 1 at 3.81 Å)", "In1": "4 Pt at 2.66 Å, 4 Ge at 3.38 Å and 4 Ba at 3.57 Å", "In2": "5 Pt at 2.72 Å and 5 Ba (4 at 3.60 and 1 at 3.82 Å)", "Ge": "4 Pt at 2.66 Å, 4 In at 3.38 Å and 4 Ba at 3.57 Å"}, "lowest_mixture_of_other_formulas": [{"formula": "Ba4Pt9In13", "space_group": "P-6m2", "share_of_atoms": 0.433, "formation_energy_eV_per_atom": -0.765, "structure_is_by_analogy": true}, {"formula": "BaPtGe", "space_group": "P2_13", "share_of_atoms": 0.3, "formation_energy_eV_per_atom": -1.021, "structure_is_from": "the Materials Project"}, {"formula": "PtIn", "space_group": "P6_3/mmc", "share_of_atoms": 0.167, "formation_energy_eV_per_atom": -0.626, "structure_is_from": "OQMD"}, {"formula": "BaPt2", "space_group": "Fd-3m", "share_of_atoms": 0.1, "formation_energy_eV_per_atom": -0.863, "structure_is_from": "the Materials Project"}], "energy_above_that_mixture_meV_per_atom": 61}, "notes_on_the_results": {"notes": ["No lower state came from starting with parallel or opposed spins."]}, "run_times": {"relaxation_and_ground_state": ["The learned potential PET-MAD, first guess at the structure, which DFT may not use (10 atoms): 9 s on 4 vCPUs (AMD EPYC).", "Our DFT code, r²SCAN single point, 11 runs: from 22 s (10 atoms, 128 k-points, light settings) to 70 s (20 atoms, 64 k-points, spin-polarised, light settings) on 4 vCPUs (Intel Xeon), summing to 8.1 min.", "Our DFT code, r²SCAN relaxation (10 atoms, 192 k-points, 5 steps): 14 s on 16 vCPUs (Intel Xeon).", "Our DFT code, r²SCAN single point with band energies (10 atoms, 192 k-points, bands at 121 k-points): 29 s on 16 vCPUs (Intel Xeon).", "Our DFT code, r²SCAN single point with density of states (10 atoms, 72 k-points, 576-point k-mesh for the density of states): 32 s on 4 vCPUs (Intel Xeon).", "Our DFT code, r²SCAN+SOC single point with density of states (10 atoms, 72 k-points, 576-point k-mesh for the density of states): 40 s on 16 vCPUs (Intel Xeon).", "Together these used 57 vCPU-minutes."]}}